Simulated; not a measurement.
{"material": "amorphous Sb₃₅Ge₁₅Se₅₀", "nominal_atomic_percent": {"Ge": 15.0, "Sb": 35.0, "Se": 50.0}, "how_its_cells_were_made": "A learned potential (a NEP) cooled 6 melts of about 100 atoms (starting temperature 1200 K) at 0.7 K/ps, under 0.3 GPa, and another, PET-MAD, annealed them. VASP, in r²SCAN+rVV10 without spin, then relaxed each glass's atoms and volume at 0 K. The melts were cooled under a load, which was chosen to bring six trial glasses near their measured densities. So fast a quench leaves more disorder than a real glass has, and the composition may really crystallise or unmix.", "cell": "Number 3 of 6. One cell's values scatter about the glass's.", "atoms_in_the_cell": {"Ge": 15, "Sb": 34, "Se": 49}, "structure": {"method": "A learned potential's quench, last relaxed in r²SCAN+rVV10 by our DFT code.", "cubic_cell_side_angstrom": 14.277, "positions_angstrom": {"Ge": [[3.02, 0.17, 10.84], [10.25, 3.62, 12.6], [0.58, 7.2, 10.18], [7.99, 6.84, 7.33], [11.09, 13.47, 4.21], [10.73, 11.11, 7.45], [10.73, 8.75, 9.78], [13.67, 12.33, 2.11], [13.78, 5.53, 2.8], [4.12, 12.87, 7.83], [4.89, 5.93, 8.93], [3.09, 7.14, 10.44], [2.62, 9.32, 7.79], [6.21, 9.59, 1.64], [8.26, 3.59, 9.23]], "Sb": [[10.6, 4.86, 5.06], [13.32, 9.64, 9.64], [1.42, 5.03, 13.46], [9.96, 9.29, 3.14], [9.52, 1.29, 8.44], [6.4, 13.76, 9.0], [8.41, 8.23, 0.94], [6.15, 9.64, 12.09], [10.63, 6.88, 7.88], [10.46, 14.26, 13.39], [5.33, 5.59, 1.92], [1.23, 1.87, 8.32], [13.01, 3.31, 7.87], [1.62, 8.27, 1.91], [1.12, 1.08, 3.79], [10.37, 4.66, 2.08], [9.67, 11.99, 2.25], [6.09, 0.86, 12.87], [14.23, 9.01, 6.98], [13.25, 6.55, 13.64], [6.53, 7.29, 5.09], [13.25, 14.03, 10.95], [10.3, 1.94, 5.59], [2.5, 5.2, 5.93], [2.57, 1.56, 0.18], [7.72, 6.11, 11.75], [12.8, 10.62, 12.35], [7.05, 2.21, 2.2], [5.41, 2.14, 6.28], [7.9, 9.81, 5.05], [8.82, 10.19, 13.14], [0.92, 12.97, 5.45], [3.09, 7.41, 13.1], [2.76, 11.43, 3.81]], "Se": [[0.28, 8.72, 13.03], [13.17, 5.24, 5.06], [4.53, 4.08, 4.58], [5.23, 10.88, 14.16], [3.56, 13.74, 13.07], [13.15, 7.7, 1.99], [11.85, 11.6, 0.78], [12.69, 1.26, 13.03], [0.43, 12.31, 12.44], [9.6, 12.68, 6.11], [4.61, 3.01, 13.91], [1.44, 11.39, 1.43], [7.17, 1.13, 4.6], [4.14, 10.81, 6.59], [9.69, 2.14, 1.92], [13.63, 0.42, 2.02], [9.23, 10.51, 9.17], [13.07, 11.73, 4.37], [7.63, 5.76, 3.24], [11.63, 2.03, 9.7], [11.18, 8.98, 6.29], [12.8, 1.43, 6.1], [1.7, 9.08, 4.38], [6.46, 11.21, 3.38], [3.28, 9.53, 10.06], [6.79, 14.22, 0.93], [12.83, 3.85, 1.42], [2.29, 12.7, 9.41], [3.05, 3.74, 8.05], [9.91, 4.99, 10.28], [12.75, 12.01, 8.28], [8.36, 4.65, 13.82], [6.42, 4.03, 10.75], [1.4, 1.91, 10.98], [1.87, 5.62, 2.6], [0.19, 6.58, 7.79], [6.67, 7.72, 9.12], [4.77, 1.36, 9.76], [4.6, 8.01, 2.64], [3.86, 7.31, 6.94], [10.94, 12.81, 11.26], [5.7, 7.04, 13.5], [3.68, 0.09, 6.0], [14.15, 5.09, 11.25], [7.63, 4.46, 7.1], [8.88, 1.57, 11.99], [10.3, 8.24, 12.1], [6.44, 12.51, 11.25], [3.34, 0.52, 2.44]]}}, "density": {"method": "The volume that VASP's r²SCAN+rVV10 gave after the learned potential's quench.", "known_error": "It was about 4% under the measured density in 32 chalcogenide glasses and films.", "g_per_cm3": 5.19}, "thermal_conductivity": {"method": "Calculated by the harmonic theory of Allen and Feldman, in r²SCAN+rVV10 without spin, by our plane-wave PAW DFT code. That relaxed the cell's atoms again at its volume, to 0.003 eV/Å, and found its force constants by perturbation theory, at 300 eV and Γ. They were interpolated to 4×4×4 wavevectors. The long-ranged forces of the Born charges are left out in this cell, where the filled and empty levels at that k-point, which may be a defect's, lie within 0.5 eV, and the levels there are smeared by 0.05 eV. A mode's diffusivity sums its couplings to the others by the heat flux, and we gave that sum's delta function a Gaussian's standard deviation of 0.36 meV, which is four spacings of the lower half of the modes. The modes have Bose–Einstein statistics, and the structure is frozen at every temperature. Anharmonicity, the long free paths of sound waves, any electrons' heat and a film's interfaces are left out.", "known_error": "It usually reads low, and it failed its check on changes. For about 35 chalcogenide glasses and films at room temperature, it gave a median of about 0.75 of the measured value, and 0.6 to 1.15 for eight in ten. Most bulk selenides read about 0.7, as did Ge₂Sb₂Te₅, the best-measured film, while one laboratory's films and two Te-rich glasses mostly read high. It followed the changes among bulk Ge–Ga–Se glasses, but among like tellurides it did worse than assuming none. Other temperatures are unchecked, and many such glasses soften or crystallise below 600 K.", "at_300_k_w_per_m_k": 0.161, "along_x_y_and_z_at_300_k_w_per_m_k": [0.161, 0.143, 0.179], "by_temperature_w_per_m_k": {"100 K": 0.148, "150 K": 0.155, "200 K": 0.159, "250 K": 0.16, "300 K": 0.161, "400 K": 0.162, "500 K": 0.162, "600 K": 0.162}}, "run_times": ["r²SCAN+rVV10 relaxation, perturbation theory and Allen–Feldman sums in our DFT code (98 atoms): 848 s on 16 vCPUs (AMD EPYC)."]}